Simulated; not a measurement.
{"formula": "Ag5Au2", "space_group": "C2/c", "property": "electric field gradients and quadrupole couplings", "method": {"name": "r²SCAN", "program": "dft", "known_error": "These runs use's own PAW data, which differ from the ground state's."}, "notes": ["The gradients are for atoms at rest. Vzz is the tensor's principal value of largest size. A coupling is the size of eQVzz/h, for the isotope's tabulated quadrupole moment Q (Stone, IAEA, INDC(NDS)-0833, 2021). A site's number counts its element's sites in the structure's order.", "Spin–orbit coupling is left out, which can move the gradients at and beside Au. In our tests it moved some heavy elements' by next to nothing, and Bi's in Bi₂Se₃ by over half."], "caution": "Some of these results are doubtful; see the notes after them.", "structure": {"cell": {"a": 12.872, "b": 5.018, "c": 7.543, "beta": 92.72}, "sites": [["Ag", "4e", 0, 0.1673, 0.25], ["Ag", "8f", 0.1426, 0.1672, 0.9644], ["Ag", "8f", 0.215, 0.3348, 0.3222], ["Au", "8f", 0.0726, 0.333, 0.6078]], "relaxed_in": "r²SCAN", "starting_structure": "a calculated one from the Alexandria database"}, "values": {"sites": {"Ag1": {"Vzz_1e21_V_per_m2": 1.89, "asymmetry": 0.81}, "Ag2": {"Vzz_1e21_V_per_m2": -1.12, "asymmetry": 0.18}, "Ag3": {"Vzz_1e21_V_per_m2": 1.81, "asymmetry": 0.68}, "Au": {"Vzz_1e21_V_per_m2": 2.22, "asymmetry": 0.53, "Vzz_axis": "at 76° to its shortest bond (to Ag)", "isotope": "197Au", "quadrupole_coupling_size_MHz": 29.3, "highest_NQR_line_MHz": 15.3}}}, "ground_state": {"method": "r²SCAN", "program": "dft", "energy_above_hull_meV_per_atom": 10, "magnetic_order": "none"}, "notes_on_the_results": {"notes": ["At Au, a coarser mesh of k-points changes the gradient by 23%.", "By Löwdin's projections in the DFT code, Au's d orbitals hold 9.81 electrons, and dxy + dx²−y² − (dxz + dyz)/2 − dz² is 0.00, with z along the axis of Vzz. These counts move charge from anions to cations, so they compare only between sites with like neighbours, and to about 0.03 electron. A positive imbalance makes Vzz more positive, but uneven p orbitals, which aren't counted, often outweigh it.", "The gradient at Au is less sure than the known error says. Those of linear gold(I) were 11 to 38% too small, and those of square-planar gold(III) up to 1.9 mm/s off, most of all where the measured one is near zero.", "At Ag1, Ag2 and Ag3, a coarser mesh of k-points may change the gradient by up to a quarter, or by 0.04 × 10²¹ V/m² where it is small.", "Where the asymmetry is near 1, Vzz's sign and axis say little."]}, "run_times": {"this_property": ["r²SCAN single point with electric field gradients (14 atoms, 800 k-points): 36 s on 16 vCPUs (Intel Xeon).", "r²SCAN single point with electric field gradients on a coarser k-mesh as a check (14 atoms, 384 k-points): 2.6 min on 4 vCPUs (Intel Xeon).", "r²SCAN single point (14 atoms, 384 k-points): 19 s on 16 vCPUs (AMD EPYC).", "Together these used 25 vCPU-minutes."]}}